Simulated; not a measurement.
{"formula": "CrB2", "space_group": "P6/mmm", "property": "relaxed structure and ground state", "method": {"name": "BEEF-vdW", "program": "VASP 6.6.1", "in_general": "The crystal is relaxed with density functional theory in VASP, a plane-wave PAW code, using BEEF-vdW, a nonlocal van der Waals functional that was trained on molecules, solids and surfaces, with spin. DFT starts from a learned potential's guess (PET-MAD or PET-OMat) where that lies near the starting structure, and from the starting structure too where the guess goes far. A few collinear magnetic orders are tried wherever a moment survives, and the relaxation keeps the starting symmetry unless such an order lowers it. All this is at 0 K, for perfectly ordered crystals, without zero-point energy, spin–orbit coupling or a Hubbard U. VASP gives the energies, forces and stresses, and our own optimiser moves the atoms and the cell, with the stress corrected for the finite cutoff."}, "caution": "Some of these results are doubtful; see the notes after them.", "values": {"volume_Å3_per_atom": 7.74, "density_g_per_cm3": 5.26, "formation_energy_eV_per_atom": -0.356, "band_gap_eV": 0.0, "magnetic_order": "antiferromagnetic", "net_spin_moment_μB_per_formula_unit": 0.0, "largest_atomic_spin_moment_μB": 1.37}, "structure": {"cell": {"a": 2.961, "c": 3.06}, "sites": [["Cr", "1a", 0, 0, 0], ["B", "2d", "1/3", "2/3", 0.5]], "relaxed_in": "BEEF-vdW", "starting_structure": "a measured one from the Crystallography Open Database", "before_relaxation": {"space_group": "P6/mmm", "cell": {"a": 2.97, "c": 3.07}, "sites": [["Cr", "1a", 0, 0, 0], ["B", "2d", "1/3", "2/3", 0.5]]}}, "measured": ["Measured at an unlisted temperature: a = 2.970 Å and c = 3.070 Å (Post et al., Acta Metallurgica, 1954; COD 1510641). The relaxed volume is 0.9% smaller."], "notes_on_the_results": {"notes": ["Relaxed CrB₂: space group P6/mmm, 3 atoms in the primitive cell, 7.74 Å³ per atom, 5.26 g/cm³", "Neighbours: Cr has 12 B at 2.29 Å and 8 Cr (6 at 2.96 and 2 at 3.06 Å). B has 3 B at 1.71 Å and 6 Cr at 2.29 Å.", "Formation energy: −0.356 eV per atom, from antiferromagnetic bcc Cr (space group Im-3m) and α-rhombohedral B (space group R-3m).", "Magnetism: antiferromagnetic, with no net moment. Spins are opposed in 2/3 of the Cr–Cr pairs at 2.96 Å and in none at 3.06 Å. The spins form alternating (100) layers, 2.6 Å apart. The moments within atomic spheres, whose radii are about 0.4 of each atom's shortest bond and so grow with it, are Cr ±1.37 μB.", "This is the lowest state found from 13 collinear starts. On the structure relaxed from parallel spins, rougher runs with fewer k-points give the states these energies in meV per Cr, by the share of Cr–Cr pairs that are opposed: this order (2/3 at 2.97 Å, none at 3.04 Å and 2/3 at 5.14 Å), −42; 2/3 at 2.97 Å, none at 3.04 Å and 1/3 at 5.14 Å, −42; 1/3 at 2.97 Å, all at 3.04 Å and 2/3 at 5.14 Å, −2.7; 2/3 at 2.97 Å, all at 3.04 Å and 2/3 at 5.14 Å, −0.6; parallel, 0. With each relaxed and with the full k-points, this state lies 45 meV per Cr below parallel spins. The list leaves out further states, from +6.9 up.", "By our own fit to the orders' energies, the couplings compete. So a non-collinear order, which this search leaves out, is likely to be lower.", "This order strains the crystal by up to 0.5%, which is averaged out in the structure above.", "Band gap (BEEF-vdW): none, so it is a metal. The density of states at the Fermi level, averaged over about 0.1 eV, is 0.47 per eV per atom."]}, "run_times": {"this_calculation": ["VASP, BEEF-vdW single point, 21 runs: from 9 s (3 atoms, 11×11×11 k-mesh, light settings) to 1.7 min (12 atoms, 432 k-points, spin-polarised, light settings) on 16 vCPUs, summing to 14 min.", "The learned potential PET-OMat, finite-difference Hessian to precondition DFT's relaxation, 5 runs: from 7 s (6 atoms) to 11 s (3 atoms) on 4 vCPUs (Intel Xeon), summing to 47 s.", "VASP, BEEF-vdW relaxation, 5 runs (spin-polarised): from 95 s (3 atoms, 10×10×10 k-mesh, 5 steps) to 9.0 min (12 atoms, 224 k-points, 5 steps) on 16 vCPUs, summing to 20 min.", "VASP, BEEF-vdW single point with band energies (6 atoms, 972 k-points, bands at 394 k-points, spin-polarised): 2.1 min on 16 vCPUs (Intel Xeon).", "Together these used 9.8 vCPU-hours."]}}